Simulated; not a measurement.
{"formula": "Mn3GaN", "space_group": "Pm-3m", "property": "phonon spectrum", "method": {"name": "harmonic phonons by finite displacements in r²SCAN", "program": "Our DFT code for the forces and phonopy 4.13 for the interpolation, with our own scripts for the force constants and sums", "known_error": "In our tests of r²SCAN, 11 of 136 crystals with a measured structure had an imaginary mode, and in 7 crystals whose lowest mode was at 20i to 73i cm⁻¹, VASP's lay within 9 cm⁻¹ of it."}, "notes": ["The force constants are from frozen waves at 7 distinct wavevectors, on a superlattice that is at least 11 Å across. The softest waves were calculated again with more k-points.", "Its magnetic state has less symmetry than its space group, as has any distortion that comes with it, which can split modes, and where it makes two kinds of one named point, the softer is listed.", "The electrons are smeared by 0.15 eV, which weakens any anomaly that comes from the Fermi surface.", "The zone's boundary is listed only where a wave doubles the cell.", "The forces are those of its calculated ferrimagnetic order at 0 K.", "The k-points can move a metal's low modes far: in our tests a denser mesh raised one by half in one metal, and made a large imaginary one real in another.", "The dispersion's lines are in the reciprocal axes of the conventional cell, and run from Γ up to the wave that doubles the primitive cell. A point with * is interpolated, which is least sure for the lowest branches, and can make a real mode imaginary. The moments make some equivalent directions unlike. Each line is only one of those, and its indices don't say which.", "A negative frequency is an imaginary one.", "The remaining notes are on the crystal's structure and ground state.", "r²SCAN can give a metal moments that are too large, or that the real one lacks, and can choose the wrong order.", "r²SCAN's large moments on Mn made several metals' volumes over 5% too large in our tests."], "caution": "Some of these results are doubtful; see the notes after them.", "structure": {"cell": {"a": 3.985}, "sites": [["Mn", "3c", 0, 0.5, 0.5], ["Ga", "1a", 0, 0, 0], ["N", "1b", 0.5, 0.5, 0.5]], "relaxed_in": "r²SCAN", "starting_structure": "a measured one from the Crystallography Open Database"}, "values": {"has_imaginary_modes": true, "most_imaginary_frequency_cm-1": -21, "most_imaginary_at": "M", "highest_frequency_cm-1": 584, "optical_frequencies_at_gamma_cm-1": [135, 135, 140, 162, 162, 165, 220, 220, 228, 555, 584, 584], "frequencies_at_zone_boundary_cm-1": {"M": [-21, 116, 129, 132, 142, 147, 156, 159, 170, 194, 250, 337, 530, 554, 562], "R": [40, 46, 46, 133, 133, 138, 198, 198, 221, 258, 269, 363, 521, 543, 543], "X": [98, 98, 106, 106, 132, 133, 139, 161, 161, 215, 215, 304, 524, 581, 581]}, "dispersion_cm-1": {"(ζ, 0, 0)": {"ζ = 0": [0, 0, 0, 135, 135, 140, 162, 162, 165, 220, 220, 228, 555, 584, 584], "ζ = 1/8*": [28, 35, 56, 133, 135, 139, 160, 163, 163, 218, 225, 226, 551, 577, 579], "ζ = 1/4*": [57, 68, 98, 129, 133, 136, 156, 159, 162, 212, 218, 242, 543, 562, 570], "ζ = 3/8*": [83, 96, 118, 121, 130, 130, 158, 159, 160, 204, 211, 266, 536, 548, 562], "ζ = 1/2": [102, 108, 114, 119, 120, 135, 155, 159, 166, 199, 207, 276, 534, 543, 559]}, "(ζ, ζ, 0)": {"ζ = 0": [0, 0, 0, 135, 135, 140, 162, 162, 165, 220, 220, 228, 555, 584, 584], "ζ = 1/8*": [40, 50, 79, 127, 138, 138, 160, 161, 163, 219, 223, 228, 548, 572, 574], "ζ = 1/4*": [81, 88, 104, 129, 131, 134, 149, 165, 181, 209, 230, 262, 535, 552, 557], "ζ = 3/8*": [77, 111, 115, 121, 133, 140, 156, 166, 194, 204, 252, 311, 526, 545, 548], "ζ = 1/2": [66, 118, 118, 132, 132, 134, 166, 166, 187, 213, 262, 332, 524, 547, 547]}, "(ζ, ζ, ζ)": {"ζ = 0": [0, 0, 0, 135, 135, 140, 162, 162, 165, 220, 220, 228, 555, 584, 584], "ζ = 1/8*": [56, 57, 90, 121, 137, 139, 159, 161, 164, 219, 222, 237, 545, 572, 574], "ζ = 1/4": [80, 80, 94, 130, 130, 134, 167, 179, 180, 229, 231, 284, 530, 554, 558], "ζ = 3/8*": [54, 61, 68, 131, 131, 136, 190, 193, 209, 248, 256, 340, 523, 545, 547], "ζ = 1/2": [40, 46, 46, 133, 133, 138, 198, 198, 221, 258, 269, 363, 521, 543, 543]}}, "density_of_states": {"bin_width_cm-1": 40, "percent_of_modes": [1, 7, 13, 24, 15, 11, 5, 3, 2, 0, 0, 0, 0, 15, 5], "percent_imaginary": 0.1}, "mean_frequency_cm-1": null, "zero_point_energy_meV_per_atom": null, "vibrational_entropy_J_per_K_mol_atoms": null, "isochoric_heat_capacity_J_per_K_mol_atoms": null}, "ground_state": {"method": "r²SCAN", "program": "our DFT code", "energy_above_hull_meV_per_atom": 0, "magnetic_order": "ferrimagnetic"}, "notes_on_the_results": {"notes": ["There are imaginary modes at 1 of the 7 wavevectors that were calculated. The lowest calculated mode is 21i cm⁻¹ at M. It has 100% of its kinetic energy on Mn. Mn moves furthest. So in r²SCAN the crystal would distort at 0 K, but that functional can invent such a mode in a magnetic metal. In our test it gave a stable ferromagnet (hcp Co) a mode of about 250i cm⁻¹ in two codes, where PBEsol has a real one at 266 cm⁻¹.", "The sums over the modes don't count as values, since they need every mode to be real. With every imaginary mode taken as a real one of the same size, the sums over the zone give a mean frequency of 237 cm⁻¹, a zero-point energy of 44.1 meV per atom, and at 298 K an entropy of 29.0 and a heat capacity of 21.7 J/(K·mol of atoms). The lowest gap in the spectrum runs from 363 to 521 cm⁻¹.", "The remaining notes are on the crystal's structure and ground state.", "Its volume ends 7% larger than in the measured structure from which it began, which is beyond the usual error.", "A non-collinear magnetic order, of which none was calculated, is likely to be lower."]}, "run_times": {"this_property": ["Our DFT code, r²SCAN single point (5 atoms, 2,000 k-points, spin-polarised): 38 s on 4 vCPUs (Intel Xeon).", "Our DFT code, r²SCAN single point, 29 runs (spin-polarised): from 17 s (5 atoms, 4,800 k-points) to 3.0 min (20 atoms, 500 k-points) on 16 vCPUs (AMD EPYC), summing to 39 min.", "phonopy, phonon spectrum and thermal properties from given force constants (5 atoms): 2 s on 4 vCPUs (AMD EPYC).", "phonopy, phonon density of states from given force constants (5 atoms): 2 s on 4 vCPUs (AMD EPYC).", "phonopy, phonon dispersion from given force constants (5 atoms): 2 s on 4 vCPUs (AMD EPYC).", "Together these used 10 vCPU-hours."]}}